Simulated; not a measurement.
{"formula": "Hf2Ta2Ir", "space_group": "I4/mmm", "property": "Mössbauer parameters", "of": {"nucleus": "193Ir"}, "method": {"name": "r²SCAN", "program": "dft", "known_error": "These runs use's own PAW data, which differ from the ground state's."}, "notes": ["Spin–orbit coupling is left out, which can move the gradients at and beside Hf, Ta and Ir. In our tests it moved some heavy elements' by next to nothing, and Bi's in Bi₂Se₃ by over half."], "values": {"sites": {"Ir": {"isomer_shift_mm_per_s": 1.28, "quadrupole_splitting_mm_per_s": -3.46, "Vzz_1e21_V_per_m2": -22.5, "asymmetry": 0, "Vzz_axis": "along c"}}}, "structure": {"cell": {"a": 3.319, "c": 16.663}, "sites": [["Hf", "4e", 0, 0, 0.4037], ["Ta", "4e", 0, 0, 0.2044], ["Ir", "2a", 0, 0, 0]], "relaxed_in": "r²SCAN", "starting_structure": "a calculated one from the Alexandria database"}, "ground_state": {"method": "r²SCAN", "program": "dft", "energy_above_hull_meV_per_atom": 81, "magnetic_order": "none"}, "notes_on_the_results": {"notes": ["The parameters are for atoms at rest. Velocities are for the γ ray of 73 keV. The splitting has the sign of eQVzz, for the ground level's tabulated quadrupole moment Q of +751 mb (Stone, IAEA, INDC(NDS)-0833, 2021).", "By Löwdin's projections in the DFT code, Ir's d orbitals hold 8.01 electrons, and dxy + dx²−y² − (dxz + dyz)/2 − dz² is +0.08, with z along the axis of Vzz. These counts move charge from anions to cations, so they compare only between sites with like neighbours, and to about 0.03 electron. A positive imbalance makes Vzz more positive, but uneven p orbitals, which aren't counted, often outweigh it.", "The isomer shift is against Ir metal, from the density at the nucleus by a straight line that is fitted to the measured shifts of 7 sites. So few sites make the known error itself unsure, and five of them are complex ions, which we calculated in salts of our own choice."]}, "run_times": {"this_property": ["r²SCAN single point with electric field gradients (5 atoms, 5,400 k-points): 3.0 min on 4 vCPUs (Intel Xeon).", "r²SCAN single point with electric field gradients on a coarser k-mesh as a check (5 atoms, 2,048 k-points): 67 s on 4 vCPUs (Intel Xeon).", "r²SCAN single point (5 atoms, 1,125 k-points): 14 s on 4 vCPUs (AMD EPYC).", "Together these used 17 vCPU-minutes."]}}